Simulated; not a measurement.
{"formula": "Cu3NbTe4", "space_group": "P-43m", "property": "shifts of the vibrations at Γ with pressure", "method": {"name": "harmonic modes at Γ, from force constants by displacements in r²SCAN+rVV10, in cells with 2% less and more volume, with the shape and atoms relaxed", "program": "The DFT code, with our own scripts for the modes and their slopes", "known_error": "In our tests on 14 insulators without moments, half of 62 measured slopes, all under 10 cm⁻¹ per GPa, were met within 0.4, and nine in ten within 1.1."}, "notes": ["A Grüneisen parameter is −d ln ν/d ln V, and a slope is that times the frequency over the bulk modulus, both at zero pressure and 0 K.", "In our tests, two codes' Grüneisen parameters differed by up to 0.15 for lines above 170 cm⁻¹, and mostly by up to 0.4 for those from 90 to 150, and none under 90 was compared. For a line near 90 cm⁻¹ that pressure softens fast, they were −5.9 and −4.4.", "Polar modes are taken at their transverse frequencies.", "The values leave out spin–orbit coupling.", "The remaining notes are on the crystal's structure and ground state.", "r²SCAN+rVV10 puts Cu's and Ag's filled d levels too high, so such a compound's gap is typically 0.6 to 1.1 eV too narrow, and can close."], "values": {"highest_mode_slope_cm-1_per_GPa": 2.1, "highest_mode_gruneisen_parameter": 0.3, "least_gruneisen_parameter_of_modes_from_50_cm-1": -0.2, "modes": [{"frequency_cm-1": 65, "symmetry": "T1", "allowed_in": "neither Raman nor infrared", "gruneisen_parameter": -0.2, "slope_cm-1_per_GPa": -0.4, "kinetic_energy_and_motion": "Te 63%, Cu 37%"}, {"frequency_cm-1": 102, "symmetry": "T2", "allowed_in": "Raman and infrared", "gruneisen_parameter": 0.7, "slope_cm-1_per_GPa": 1.9, "kinetic_energy_and_motion": "Te 76%"}, {"frequency_cm-1": 134, "symmetry": "E", "allowed_in": "Raman", "gruneisen_parameter": 1.1, "slope_cm-1_per_GPa": 3.7, "kinetic_energy_and_motion": "Te 100%"}, {"frequency_cm-1": 144, "symmetry": "T2", "allowed_in": "Raman and infrared", "gruneisen_parameter": 1.2, "slope_cm-1_per_GPa": 4.7, "kinetic_energy_and_motion": "Cu 86%; stretches Cu–Te"}, {"frequency_cm-1": 167, "symmetry": "T1", "allowed_in": "neither Raman nor infrared", "gruneisen_parameter": 1.7, "slope_cm-1_per_GPa": 7.5, "kinetic_energy_and_motion": "Cu 63%, Te 37%; stretches Cu–Te"}, {"frequency_cm-1": 173, "symmetry": "T2", "allowed_in": "Raman and infrared", "gruneisen_parameter": 1.48, "slope_cm-1_per_GPa": 6.7, "kinetic_energy_and_motion": "Cu 71%, Te 28%; stretches Cu–Te"}, {"frequency_cm-1": 178, "symmetry": "A1", "allowed_in": "Raman", "gruneisen_parameter": 0.2, "slope_cm-1_per_GPa": 0.9, "kinetic_energy_and_motion": "Te 100%"}, {"frequency_cm-1": 264, "symmetry": "T2", "allowed_in": "Raman and infrared", "gruneisen_parameter": 0.3, "slope_cm-1_per_GPa": 2.1, "kinetic_energy_and_motion": "Nb 64%, Te 30%; stretches Nb–Te"}], "bulk_modulus_GPa": 38}, "structure": {"cell": {"a": 5.906}, "sites": [["Cu", "3c", 0, 0.5, 0.5], ["Nb", "1b", 0.5, 0.5, 0.5], ["Te", "4e", 0.2408, 0.2408, 0.2408]], "relaxed_in": "r²SCAN+rVV10", "starting_structure": "a calculated one from the Materials Project"}, "ground_state": {"method": "r²SCAN+rVV10", "program": "dft", "energy_above_hull_meV_per_atom": 0, "magnetic_order": "none"}, "notes_on_the_results": {"notes": ["A separate calculation of its harmonic spectrum, by frozen waves, found no imaginary mode at its own wavevectors."]}, "run_times": {"this_property": ["r²SCAN+rVV10 relaxation in a fixed cell, 3 runs (8 atoms, 256 k-points, 3 steps): 15 s each on 4 vCPUs (AMD EPYC), summing to 45 s.", "r²SCAN+rVV10 finite-difference Γ-point phonons with their ground state, 3 runs (8 atoms, 5×5×5 k-mesh): 30 to 33 s each on 16 vCPUs (AMD EPYC), summing to 96 s.", "Together these used 29 vCPU-minutes."]}}